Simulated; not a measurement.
{"formula": "C11H12N2OS", "space_group": "P-1", "property": "effective masses", "method": {"name": "r²SCAN+rVV10 without spin–orbit coupling or phonons, as the bare bands' conductivity masses, averaged over each edge's carriers at 300 K", "program": "The DFT code and BoltzTraP2 26.3.1"}, "notes": ["A carrier's mass is the harmonic mean over directions.", "The distance to the next band is the least at one k-point, among the states within 0.1 eV of the edge.", "A density-of-states mass gives the effective density of states at 300 K, and can lie under the conductivity mass where a band isn't parabolic.", "Values are capped at 50 mₑ. A heavier mass is only rough, and the interpolation's noise can make it far too light.", "Coordinates of k are in the reciprocal axes of the conventional cell.", "The remaining notes are on the crystal's structure and ground state.", "In a crystal of molecules, the gap in r²SCAN+rVV10 was typically 35 to 45% narrower than by G₀W₀ in our tests."], "structure": {"cell": {"a": 5.234, "b": 7.291, "c": 13.442, "alpha": 93.12, "beta": 90.41, "gamma": 106.83}, "sites": [["C", "2i", 0.0525, 0.3512, 0.3073], ["C", "2i", 0.0682, 0.6464, 0.8654], ["C", "2i", 0.0728, 0.2329, 0.6403], ["C", "2i", 0.0867, 0.3091, 0.4672], ["C", "2i", 0.0968, 0.169, 0.8229], ["C", "2i", 0.1216, 0.4103, 0.2114], ["C", "2i", 0.2096, 0.7656, 0.6778], ["C", "2i", 0.2413, 0.2668, 0.7339], ["C", "2i", 0.2777, 0.2144, 0.9156], ["C", "2i", 0.328, 0.7593, 0.8487], ["C", "2i", 0.4013, 0.8204, 0.7543], ["H", "2i", 0.0133, 0.6015, 0.9398], ["H", "2i", 0.0275, 0.0139, 0.8064], ["H", "2i", 0.0811, 0.7837, 0.1641], ["H", "2i", 0.1761, 0.1407, 0.9792], ["H", "2i", 0.3206, 0.4982, 0.197], ["H", "2i", 0.3115, 0.4225, 0.7496], ["H", "2i", 0.3411, 0.3686, 0.9361], ["H", "2i", 0.3955, 0.4099, 0.5706], ["H", "2i", 0.4197, 0.2209, 0.7179], ["H", "2i", 0.3996, 0.0905, 0.2604], ["H", "2i", 0.4572, 0.1689, 0.9033], ["H", "2i", 0.4734, 0.8001, 0.9097], ["O", "2i", 0.1598, 0.8668, 0.3664], ["N", "2i", 0.2017, 0.3255, 0.5603], ["N", "2i", 0.2171, 0.3934, 0.3917], ["S", "2i", 0.2467, 0.8257, 0.5547]], "relaxed_in": "r²SCAN+rVV10", "starting_structure": "a measured one from the Crystallography Open Database"}, "values": {"electron_mass_mₑ": 11, "electron_masses_by_direction_mₑ": {"at 9° from [1−10]": 6.5, "at 12° from [110]": 11, "at 5° from c": 42}, "electron_density_of_states_mass_mₑ": 9.5, "effective_density_of_conduction_states_at_300_K_per_cm3": 7.3e+20, "conduction_bottom_at": "near k = (0.08, 0.23, −0.25)", "distance_to_the_next_conduction_band_eV": 0.1, "hole_mass_mₑ": 11, "hole_masses_by_direction_mₑ": {"at 7° from a": 4.6, "at 7° from the normal to the ac plane": 16, "normal to the ab plane": "over 50"}, "hole_density_of_states_mass_mₑ": 7.0, "effective_density_of_valence_states_at_300_K_per_cm3": 4.7e+20, "valence_top_at": "zone-boundary point k = (0.5, 0, 0)", "distance_to_the_next_valence_band_eV": 0.04}, "ground_state": {"method": "r²SCAN+rVV10", "program": "dft", "energy_above_hull_meV_per_atom": 149, "magnetic_order": "none"}, "notes_on_the_results": {"notes": ["Holes, whose edge lies at the zone-boundary point k = (0.5, 0, 0): 4.62 mₑ at 7° from a, 16.4 at 7° from the normal to the ac plane and 300 normal to the ab plane, with a harmonic mean of 10.7. Their density-of-states mass, with all bands and valleys, is 7.05 mₑ. At the edge's own wavevector, the next band lies 0.19 eV lower. Among the states within 0.1 eV of the edge, that vertical distance falls to about 0.04 eV."], "on_the_method": {"known_error": "We have no test on crystals of molecules or on bands as narrow as its electrons' and holes', whose masses depend strongly on the functional, and whose real carriers often hop as small polarons."}}, "run_times": {"this_property": ["r²SCAN+rVV10 single point with band energies, 5 runs (54 atoms, 24 k-points): from 11 s (bands at 1 k-point) to 42 s (bands at 320 k-points) on 16 vCPUs, summing to 2.2 min.", "BoltzTraP2, band interpolation and Boltzmann transport (54 atoms, 6 bands, 325 irreducible k-points): 3 s on 4 vCPUs (AMD EPYC).", "Together these used 36 vCPU-minutes."]}}